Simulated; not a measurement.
{"formula": "Ti2Pd2Au", "space_group": "Cmcm", "property": "orbital make-up of the electronic states", "method": {"name": "r²SCAN, with Löwdin's projections of the states", "program": "our DFT code", "known_error": "In our tests on 61 crystals, our DFT code and VASP agreed within 0.05 eV on a centre and 1 point on a share nine times in ten, but another choice of orbitals often changes a share by 10 to 60% of itself, and typically moves a centre by 0.1 eV, or by 0.3 for an early metal's d and 0.7 for a metal's p."}, "notes": ["Our DFT code projects the states on free atoms' orbitals, made orthogonal by Löwdin's method, and our own script averages over energy, so counts and shares are approximate.", "A shell's centre is the mean energy of the middle 80% of its filled states, over all its element's atoms, and its marks are the means around their 10% and 90% points. Its count includes its share of the bonds, so a formally empty shell has one too.", "Energies are from the Fermi level, and states are counted down to −12 eV, or −17 for Ti 3d. A shell may have gaps between its marks, so its centre is a mean and needn't be a level. Weight in a distant band can pull a mark far out, and the centre too.", "Densities of states are of both spins, and are converged to about 5%, except beside narrow peaks and in dips. Those at the Fermi level are averaged over about 0.1 eV, so beside a steep edge they take in its tail.", "The rest of the states lies in shells that aren't named, such as most elements' outer s, or in no orbital, as between the atoms. Most metals' empty p shells aren't projected on, so their neighbours' counts and shares take in part of that weight.", "These states are calculated without spin–orbit coupling, which would split Au 5d."], "values": {"filled_shells": {"Ti 3d": {"electrons_per_atom": 2.8, "centre_eV": -2.17, "lower_mark_eV": -5.5, "upper_mark_eV": -0.2}, "Pd 4d": {"electrons_per_atom": 9.2, "centre_eV": -3.68, "lower_mark_eV": -5.2, "upper_mark_eV": -2.1}, "Au 5d": {"electrons_per_atom": 9.5, "centre_eV": -5.36, "lower_mark_eV": -6.3, "upper_mark_eV": -3.5}}, "states_at_the_fermi_level_per_eV_per_atom": 0.7, "mean_states_per_eV_per_atom_in_ranges_from_the_fermi_level": {"−1.5 to 0 eV": 0.64, "−0.3 to 0 eV": 0.69, "0 to 0.3 eV": 0.77, "0 to 1.5 eV": 1.16}, "shares_at_the_fermi_level_percent": {"Ti 3d": 68, "Pd 4d": 8, "Au 5d": 6, "the rest": 19}, "states_at_the_fermi_level_per_eV_per_atom_of_its_element": {"Ti 3d": 1.19, "Pd 4d": 0.13, "Au 5d": 0.2}}, "structure": {"cell": {"a": 14.371, "b": 4.744, "c": 4.662}, "sites": [["Ti", "8g", 0.1121, 0.2273, 0.25], ["Pd", "8g", 0.196, 0.7172, 0.25], ["Au", "4c", 0, 0.7037, 0.25]], "relaxed_in": "r²SCAN", "starting_structure": "a calculated one, made by putting other elements into a structure from the Materials Project or the Crystallography Open Database and relaxing it with the learned potential PET-OMat"}, "ground_state": {"method": "r²SCAN", "program": "our DFT code", "energy_above_hull_meV_per_atom": 24, "magnetic_order": "none"}, "notes_on_the_results": {"notes": ["Within 1.5 eV of the Fermi level the density of states, per eV and atom and averaged over about 0.1 eV, is highest (1.60) at the upper end of that range. Within 1.5 eV of the Fermi level it is lowest (0.43) at the lower end of that range."]}, "run_times": {"this_property": ["Our DFT code, r²SCAN single point with density of states (10 atoms, 8×8×8 k-mesh, 3,150-point k-mesh for the density of states): 45 s on 16 vCPUs (AMD EPYC)."]}}